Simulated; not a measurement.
{"formula": "YNi2Al3", "space_group": "P6/mmm", "property": "orbital make-up of the electronic states", "method": {"name": "r²SCAN, with Löwdin's projections of the states", "program": "our DFT code", "known_error": "In our tests on 61 crystals, our DFT code and VASP agreed within 0.05 eV on a centre and 1 point on a share nine times in ten, but another choice of orbitals often changes a share by 10 to 60% of itself, and typically moves a centre by 0.1 eV, or by 0.3 for an early metal's d and 0.7 for a metal's p."}, "notes": ["Our DFT code projects the states on free atoms' orbitals, made orthogonal by Löwdin's method, and our own script averages over energy, so counts and shares are approximate.", "A shell's centre is the mean energy of the middle 80% of its filled states, over all its element's atoms, and its marks are the means around their 10% and 90% points. Its count includes its share of the bonds, so a formally empty shell has one too.", "Energies are from the Fermi level, and states are counted down to −12 eV, or −17 for Y 4d and Al 3p. A shell may have gaps between its marks, so its centre is a mean and needn't be a level. Weight in a distant band can pull a mark far out, and the centre too.", "Densities of states are of both spins, and are converged to about 5%, except beside narrow peaks and in dips. Those at the Fermi level are averaged over about 0.1 eV, so beside a steep edge they take in its tail.", "The rest of the states lies in shells that aren't named, such as most elements' outer s, or in no orbital, as between the atoms. Most metals' empty p shells aren't projected on, so their neighbours' counts and shares take in part of that weight.", "The d shell of Y is wide enough to take in part of the neighbours' states, so its weight in the filled states and at the Fermi level can be too high."], "structure": {"cell": {"a": 8.979, "c": 4.042}, "sites": [["Y", "1a", 0, 0, 0], ["Y", "2d", "1/3", "2/3", 0.5], ["Ni", "6l", 0.1808, 0.3616, 0], ["Al", "3f", 0.5, 0, 0], ["Al", "6k", 0.297, 0, 0.5]], "relaxed_in": "r²SCAN", "starting_structure": "a calculated one from the Materials Project"}, "values": {"filled_shells": {"Y 4d": {"electrons_per_atom": 2.1, "centre_eV": -2.56, "lower_mark_eV": -6.4, "upper_mark_eV": -0.4}, "Ni 3d": {"electrons_per_atom": 8.9, "centre_eV": -2.24, "lower_mark_eV": -3.4, "upper_mark_eV": -1.2}, "Al 3p": {"electrons_per_atom": 2.4, "centre_eV": -3.49, "lower_mark_eV": -7.2, "upper_mark_eV": -0.8}}, "states_at_the_fermi_level_per_eV_per_atom": 0.36, "mean_states_per_eV_per_atom_in_ranges_from_the_fermi_level": {"−1.5 to 0 eV": 0.6, "−0.3 to 0 eV": 0.32, "0 to 0.3 eV": 0.51, "0 to 1.5 eV": 0.4}, "shares_at_the_fermi_level_percent": {"Al 3p": 29, "Ni 3d": 28, "Y 4d": 26, "the rest": 17}, "states_at_the_fermi_level_per_eV_per_atom_of_its_element": {"Y 4d": 0.57, "Ni 3d": 0.3, "Al 3p": 0.21}}, "ground_state": {"method": "r²SCAN", "program": "our DFT code", "energy_above_hull_meV_per_atom": 0, "magnetic_order": "none"}, "notes_on_the_results": {"notes": ["Within 1.5 eV of the Fermi level the density of states, per eV and atom and averaged over about 0.1 eV, is highest (0.98) at the lower end of that range. Within 1.5 eV of the Fermi level it is lowest (0.26) at +1.45 eV."]}, "run_times": {"this_property": ["Our DFT code, r²SCAN single point with density of states (18 atoms, 225 k-points, 1,296-point k-mesh for the density of states): 33 s on 16 vCPUs (AMD EPYC)."]}}